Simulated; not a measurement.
{"formula": "Sr2RhO4", "space_group": "I4/mmm", "property": "magnetic ordering temperature, exchange couplings and magnons", "method": {"name": "r²SCAN linear response, with a classical Monte Carlo", "program": "The DFT code and UppASD 6.0.2"}, "notes": ["These values belong to the calculated collinear order, which may well not be the real one, and another order would have others.", "The spins are turned slightly, with all the electrons free to relax, and the energy is mapped on E = −Σ J e·e over pairs of unit vectors, so a positive J favours parallel spins.", "The Curie–Weiss temperature is much rougher than an ordering temperature, and can have the wrong sign where couplings compete.", "A coupling's neighbours are the number of such pairs that an atom of its first site has, on average.", "An element's sites are numbered as they come in the structure.", "The remaining notes are on the crystal's structure and ground state.", "A real form can lie above another if it is made at high pressure or temperature. DFT can also misrank two forms, as r²SCAN puts rutile above anatase, and hcp Co above bcc.", "Without a U, r²SCAN can turn an insulating oxide or halide with moments into a metal.", "r²SCAN can give a metal moments that are too large, or that the real one lacks, and can choose the wrong order."], "caution": "Some of these results are doubtful; see the notes after them.", "values": {"curie_temperature_K": 262, "mean_field_temperature_K": 634, "curie_weiss_temperature_K": 634, "model_keeps_the_order": true, "magnon_bandwidth_meV": 692, "mean_spins_with_what_they_induce_μB": {"Rh": 1.08}, "chief_couplings": [{"pair": "Rh–Rh", "distance_Å": 3.89, "neighbours": 4, "J_meV": 49.6}, {"pair": "Rh–Rh", "distance_Å": 5.5, "neighbours": 4, "J_meV": -12.4}, {"pair": "Rh–Rh", "distance_Å": 6.89, "neighbours": 8, "J_meV": 0.09}, {"pair": "Rh–Rh", "distance_Å": 7.78, "neighbours": 4, "J_meV": 6.7}, {"pair": "Rh–Rh", "distance_Å": 8.7, "neighbours": 8, "J_meV": -1.4}]}, "structure": {"cell": {"a": 3.889, "c": 12.643}, "sites": [["Sr", "4e", 0, 0, 0.3545], ["Rh", "2a", 0, 0, 0], ["O", "4c", 0, 0.5, 0], ["O", "4e", 0, 0, 0.162]], "relaxed_in": "r²SCAN", "starting_structure": "a calculated one from the Materials Project"}, "ground_state": {"method": "r²SCAN", "program": "dft", "energy_above_hull_meV_per_atom": 12, "magnetic_order": "ferromagnetic", "kind_of_order_is_decided_in_this_method": false}, "notes_on_the_results": {"notes": ["An oxide or a halide without a gap is often a false metal, whose couplings can be far from the real crystal's.", "In this calculation it is a metal. The moment on O1 (0.18 μB) counts as induced, and not as a spin. Induced moments are by Hirshfeld's partitioning.", "All of one atom's couplings add up to: Rh +164 meV. The model fades them out between 12 and 24 Å, and each sum is of the faded ones, though the chief couplings are given whole.", "In the model this order is stable against every small turn, so no spiral, canting or other order lies lower. But the DFT code, with all the couplings that its k-mesh gives and none faded out, warned that the order is unstable. So it is doubtful that the order holds, though the model keeps it.", "In one direction its order has next to no stiffness, since its layers or chains are hardly coupled or since couplings cancel, and a lone layer or chain of such spins never quite orders. So the Monte Carlo's figure is only an estimate: the temperature at which the order spreads across the finite sample that was simulated, or across one of its layers. Whether and where the real crystal orders would depend on its anisotropy and on quantum fluctuations, which are left out.", "The magnons are from linear spin-wave theory without anisotropy, and the stiffness D of ħω = Dq² is 209 meV Å², the geometric mean of three principal values that run from 11 to 910. That is an exchange stiffness A of 0.94 pJ/m. But the long waves depend too much on distant couplings for that to be given as a value. The higher magnons would be broadened by the electrons' spin flips. The model holds these small moments at a fixed size, so its magnons may be far off.", "The response is on a k-mesh of 1,125 points, with a smearing of 0.1 eV.", "Moments this small change their size as they turn, which the model leaves out, so the temperatures may be wrong by a factor of two or more.", "A metal's distant couplings converge slowly. In our test on 142 metals of up to 16 atoms, by the force theorem, a k-mesh 1.5 times as fine, with the couplings faded out by 36 Å, changed the mean-field temperature by a median 1%. It changed those stiffnesses and magnon speeds that we would give as values by a median 3%, and one in ten by over 14%, and it reversed the order's stability against small turns in 9 of the metals.", "The remaining notes are on the crystal's structure and ground state.", "The crystal lies 12 meV per atom above another structure of this formula, one from the Materials Project in space group I4_1/acd.", "The magnetic order is undecided, since the lowest states are too close to rank with confidence.", "The ground state leaves out spin–orbit coupling, which is strong on Rh, and can change or remove the moments, and with them the order and any gap."]}, "run_times": {"this_property": ["r²SCAN single point (7 atoms, 147 k-points, spin-polarised, light settings): 8 s on 4 vCPUs (AMD EPYC).", "r²SCAN single point with exchange couplings (7 atoms, 1,125 k-points, spin-polarised): 3.0 min on 4 vCPUs (Intel Xeon).", "UppASD, classical Heisenberg Monte Carlo temperature scan with the model's ground state and spin waves (1 spin and 305 couplings per cell, supercells of some thousands of spins): 4.9 min on 2 vCPUs (AMD EPYC).", "Together these used 22 vCPU-minutes."]}}